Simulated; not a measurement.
{"material": "amorphous Ti₀.₈Ba₀.₂O₁.₈ on GaN", "family": "amorphous insulators on GaN and silicon carbide", "design": {"channel": "GaN", "host": "Ti", "guest": "Ba", "share": 0.2, "nitrogen": 0}, "what": "one periodic stack of amorphous Ti₀.₈Ba₀.₂O₁.₈ and GaN(0001), with two interfaces", "formula": "Ba8Ga120Ti32H18N120O81", "method": "Quenched from the melt with the learned potential PET-MAD, and partly relaxed in r²SCAN with the channel's inner planes held. The barriers use this stack's line-up, HSE06 edges for the channel, and dielectric-dependent PBE0 edges for the vibrating glass. The channel is two mirrored halves, whose backs are capped with hydrogen and face each other across a gap.", "check_against_measurements": {"summary": "Barriers for holes were compared with 18 photoemission values from three groups, mostly of simple oxides on GaN. A change of insulator within one group's values was 0.63 eV off, against 1.03 eV for predicting no change, but among the metal oxides alone it was hardly better than predicting no change. Barriers for electrons failed the same check (1.6 eV off, no better than no change), and oxynitrides, the interface's own dipole and the other properties are unchecked.", "properties": {"barrier for holes": {"bar": "missed, with an error in a change of 0.63 eV, where 0.5 was allowed and predicting no change gives 1.03", "least_change_taken_as_resolved": "0.65 eV"}}, "failed": {"barrier for electrons": "an error in a change of 1.63 eV, against a bar of 0.50 and 1.60 for predicting no change"}}, "known_limit": "Against 12 measured cases on GaN and SiC, ten of this method's conduction edges were within about 0.8 eV, as often high as low. MgO's was about 3 eV too low, and that of an oxide of Al and Ti 1.5 eV too high. So a change in the barrier for electrons between insulators was no better than predicting none.", "caveats": ["By our own rule, a cell is partly crystallised if its cations' strongest Bragg peak is over half a perfect crystal's. Glassy ones have 0.15 to 0.4 of it, and some lie between.", "The hybrid's gaps of these glasses can miss those of real films by about 2 eV either way. Silica's is 9.9 eV against a measured 8.9 (Afanas'ev and Stesmans, 2000), and MgO's barriers on GaN are 2.3 eV for holes and 0.1 for electrons, against a measured 1.2 and 2.8 (Supardan and colleagues, 2019)."], "against_photoemission": "This very pair wasn't compared. In the check's TiO₂ on GaN, the insulator's conduction edge over the channel's valence edge is 0.53 eV above one group's measured value, and the barrier for holes is 0.34 eV above one group's measured value. This design may miss by another amount.", "quench_ps": 13.8, "partly_crystallised": false, "strongest_bragg_peak_of_the_cations": 0.163, "barriers_ev": {"electrons": 1.439, "holes": 0.441}, "r2scan_gap_at_one_k_point_ev": 2.263, "largest_force_left_ev_angstrom": 0.126, "structure_from_learned_potential": {"lattice_angstrom": [[9.567, 5.524, 0.0], [-9.567, 5.524, 0.0], [0.0, 0.0, 48.475]], "sites_fractional": [["Ga", 0.0015, 0.5002, 0.5775], ["Ga", 0.1688, 0.8341, 0.5771], ["Ga", 0.9975, 0.999, 0.5793], ["Ga", 0.1686, 0.3389, 0.5803], ["Ga", 0.3335, 0.6677, 0.5775], ["Ga", 0.3335, 0.167, 0.5793], ["Ga", 0.4988, 0.5023, 0.5796], ["Ga", 0.6682, 0.8343, 0.5781], ["Ga", 0.5013, 0.9987, 0.5768], ["Ga", 0.6648, 0.3321, 0.5788], ["Ga", 0.8331, 0.6667, 0.5801], ["Ga", 0.836, 0.1676, 0.5786], ["N", 0.1676, 0.6679, 0.5644], ["N", 0.3342, 0.0006, 0.5649], ["N", 0.1656, 0.1674, 0.5674], ["N", 0.3344, 0.5025, 0.5649], ["N", 0.5015, 0.8327, 0.5648], ["N", 0.4992, 0.3354, 0.5659], ["N", 0.6684, 0.6674, 0.5663], ["N", 0.8341, 0.0003, 0.565], ["N", 0.6695, 0.1676, 0.5654], ["N", 0.8322, 0.4998, 0.5666], ["N", 1.0, 0.8334, 0.5659], ["N", 0.0007, 0.3334, 0.5655], ["Ga", 0.1671, 0.6669, 0.5246], ["Ga", 0.3334, 0.0003, 0.5249], ["Ga", 0.1665, 0.167, 0.5261], ["Ga", 0.3336, 0.5, 0.5252], ["Ga", 0.5002, 0.8329, 0.5248], ["Ga", 0.4998, 0.3338, 0.5256], ["Ga", 0.6668, 0.6664, 0.5257], ["Ga", 0.8336, 0.0001, 0.5251], ["Ga", 0.6677, 0.1672, 0.5251], ["Ga", 0.833, 0.5002, 0.5256], ["Ga", 0.9995, 0.8332, 0.5254], ["Ga", 0.0006, 0.3331, 0.5253], ["N", 0.0, 0.5, 0.512], ["N", 0.1667, 0.8333, 0.512], ["N", 0.0, 0.0, 0.512], ["N", 0.1667, 0.3333, 0.512], ["N", 0.3333, 0.6667, 0.512], ["N", 0.3333, 0.1667, 0.512], ["N", 0.5, 0.5, 0.512], ["N", 0.6667, 0.8333, 0.512], ["N", 0.5, 0.0, 0.512], ["N", 0.6667, 0.3333, 0.512], ["N", 0.8333, 0.6667, 0.512], ["N", 0.8333, 0.1667, 0.512], ["Ga", 0.0, 0.5, 0.4716], ["Ga", 0.1667, 0.8333, 0.4716], ["Ga", 0.0, 0.0, 0.4716], ["Ga", 0.1667, 0.3333, 0.4716], ["Ga", 0.3333, 0.6667, 0.4716], ["Ga", 0.3333, 0.1667, 0.4716], ["Ga", 0.5, 0.5, 0.4716], ["Ga", 0.6667, 0.8333, 0.4716], ["Ga", 0.5, 0.0, 0.4716], ["Ga", 0.6667, 0.3333, 0.4716], ["Ga", 0.8333, 0.6667, 0.4716], ["Ga", 0.8333, 0.1667, 0.4716], ["N", 0.1667, 0.6667, 0.4584], ["N", 0.3333, 1.0, 0.4584], ["N", 0.1667, 0.1667, 0.4584], ["N", 0.3333, 0.5, 0.4584], ["N", 0.5, 0.8333, 0.4584], ["N", 0.5, 0.3333, 0.4584], ["N", 0.6667, 0.6667, 0.4584], ["N", 0.8333, 1.0, 0.4584], ["N", 0.6667, 0.1667, 0.4584], ["N", 0.8333, 0.5, 0.4584], ["N", 0.0, 0.8333, 0.4584], ["N", 1.0, 0.3333, 0.4584], ["Ga", 0.1667, 0.6667, 0.4181], ["Ga", 0.3333, 1.0, 0.4181], ["Ga", 0.1667, 0.1667, 0.4181], ["Ga", 0.3333, 0.5, 0.4181], ["Ga", 0.5, 0.8333, 0.4181], ["Ga", 0.5, 0.3333, 0.4181], ["Ga", 0.6667, 0.6667, 0.4181], ["Ga", 0.8333, 1.0, 0.4181], ["Ga", 0.6667, 0.1667, 0.4181], ["Ga", 0.8333, 0.5, 0.4181], ["Ga", 0.0, 0.8333, 0.4181], ["Ga", 1.0, 0.3333, 0.4181], ["N", 0.0, 0.5, 0.4049], ["N", 0.1667, 0.8333, 0.4049], ["N", 0.0, 0.0, 0.4049], ["N", 0.1667, 0.3333, 0.4049], ["N", 0.3333, 0.6667, 0.4049], ["N", 0.3333, 0.1667, 0.4049], ["N", 0.5, 0.5, 0.4049], ["N", 0.6667, 0.8333, 0.4049], ["N", 0.5, 0.0, 0.4049], ["N", 0.6667, 0.3333, 0.4049], ["N", 0.8333, 0.6667, 0.4049], ["N", 0.8333, 0.1667, 0.4049], ["Ga", 0.0, 0.5, 0.3645], ["Ga", 0.1667, 0.8333, 0.3645], ["Ga", 0.0, 0.0, 0.3645], ["Ga", 0.1667, 0.3333, 0.3645], ["Ga", 0.3333, 0.6667, 0.3645], ["Ga", 0.3333, 0.1667, 0.3645], ["Ga", 0.5, 0.5, 0.3645], ["Ga", 0.6667, 0.8333, 0.3645], ["Ga", 0.5, 0.0, 0.3645], ["Ga", 0.6667, 0.3333, 0.3645], ["Ga", 0.8333, 0.6667, 0.3645], ["Ga", 0.8333, 0.1667, 0.3645], ["N", 0.1667, 0.6667, 0.3513], ["N", 0.3333, 1.0, 0.3513], ["N", 0.1667, 0.1667, 0.3513], ["N", 0.3333, 0.5, 0.3513], ["N", 0.5, 0.8333, 0.3513], ["N", 0.5, 0.3333, 0.3513], ["N", 0.6667, 0.6667, 0.3513], ["N", 0.8333, 1.0, 0.3513], ["N", 0.6667, 0.1667, 0.3513], ["N", 0.8333, 0.5, 0.3513], ["N", 0.0, 0.8333, 0.3513], ["N", 1.0, 0.3333, 0.3513], ["H", 0.3333, 1.0, 0.3302], ["H", 0.1667, 0.1667, 0.3302], ["H", 0.3333, 0.5, 0.3302], ["H", 0.5, 0.8333, 0.3302], ["H", 0.6667, 0.6667, 0.3302], ["H", 0.6667, 0.1667, 0.3302], ["H", 0.8333, 0.5, 0.3302], ["H", 0.0, 0.8333, 0.3302], ["H", 1.0, 0.3333, 0.3302], ["Ga", 0.9998, 0.4986, 0.999], ["Ga", 0.1718, 0.8347, 0.0003], ["Ga", 0.0056, 0.0045, 0.998], ["Ga", 0.164, 0.3354, 0.9985], ["Ga", 0.3328, 0.6694, 0.9986], ["Ga", 0.3343, 0.168, 0.9994], ["Ga", 0.4989, 0.4992, 0.0065], ["Ga", 0.6677, 0.8389, 0.9999], ["Ga", 0.5006, 0.9983, 0.0004], ["Ga", 0.6695, 0.331, 0.999], ["Ga", 0.8367, 0.6672, 0.0067], ["Ga", 0.8324, 0.1657, 0.9988], ["N", 0.1652, 0.6659, 0.0133], ["N", 0.336, 0.003, 0.0139], ["N", 0.1694, 0.1725, 0.0127], ["N", 0.334, 0.5025, 0.0129], ["N", 0.4989, 0.8296, 0.014], ["N", 0.5036, 0.3344, 0.0127], ["N", 0.668, 0.6682, 0.0127], ["N", 0.8389, 0.0018, 0.0126], ["N", 0.6661, 0.1651, 0.0135], ["N", 0.8336, 0.4996, 0.0136], ["N", 0.0027, 0.8352, 0.013], ["N", 0.9973, 0.3316, 0.0133], ["Ga", 0.1663, 0.6664, 0.0532], ["Ga", 0.3343, 0.0005, 0.0536], ["Ga", 0.167, 0.1679, 0.0529], ["Ga", 0.3309, 0.5003, 0.0539], ["Ga", 0.4992, 0.8327, 0.0536], ["Ga", 0.5004, 0.3311, 0.0539], ["Ga", 0.6669, 0.6686, 0.0548], ["Ga", 0.8351, 0.0015, 0.0529], ["Ga", 0.6669, 0.1658, 0.0533], ["Ga", 0.8338, 0.4979, 0.0541], ["Ga", 0.0028, 0.8361, 0.054], ["Ga", 0.9992, 0.3325, 0.0531], ["N", 0.0, 0.5, 0.0668], ["N", 0.1667, 0.8333, 0.0668], ["N", 0.0, 0.0, 0.0668], ["N", 0.1667, 0.3333, 0.0668], ["N", 0.3333, 0.6667, 0.0668], ["N", 0.3333, 0.1667, 0.0668], ["N", 0.5, 0.5, 0.0668], ["N", 0.6667, 0.8333, 0.0668], ["N", 0.5, 0.0, 0.0668], ["N", 0.6667, 0.3333, 0.0668], ["N", 0.8333, 0.6667, 0.0668], ["N", 0.8333, 0.1667, 0.0668], ["Ga", 0.0, 0.5, 0.1072], ["Ga", 0.1667, 0.8333, 0.1072], ["Ga", 0.0, 0.0, 0.1072], ["Ga", 0.1667, 0.3333, 0.1072], ["Ga", 0.3333, 0.6667, 0.1072], ["Ga", 0.3333, 0.1667, 0.1072], ["Ga", 0.5, 0.5, 0.1072], ["Ga", 0.6667, 0.8333, 0.1072], ["Ga", 0.5, 0.0, 0.1072], ["Ga", 0.6667, 0.3333, 0.1072], ["Ga", 0.8333, 0.6667, 0.1072], ["Ga", 0.8333, 0.1667, 0.1072], ["N", 0.1667, 0.6667, 0.1204], ["N", 0.3333, 1.0, 0.1204], ["N", 0.1667, 0.1667, 0.1204], ["N", 0.3333, 0.5, 0.1204], ["N", 0.5, 0.8333, 0.1204], ["N", 0.5, 0.3333, 0.1204], ["N", 0.6667, 0.6667, 0.1204], ["N", 0.8333, 1.0, 0.1204], ["N", 0.6667, 0.1667, 0.1204], ["N", 0.8333, 0.5, 0.1204], ["N", 0.0, 0.8333, 0.1204], ["N", 1.0, 0.3333, 0.1204], ["Ga", 0.1667, 0.6667, 0.1607], ["Ga", 0.3333, 1.0, 0.1607], ["Ga", 0.1667, 0.1667, 0.1607], ["Ga", 0.3333, 0.5, 0.1607], ["Ga", 0.5, 0.8333, 0.1607], ["Ga", 0.5, 0.3333, 0.1607], ["Ga", 0.6667, 0.6667, 0.1607], ["Ga", 0.8333, 1.0, 0.1607], ["Ga", 0.6667, 0.1667, 0.1607], ["Ga", 0.8333, 0.5, 0.1607], ["Ga", 0.0, 0.8333, 0.1607], ["Ga", 1.0, 0.3333, 0.1607], ["N", 0.0, 0.5, 0.1739], ["N", 0.1667, 0.8333, 0.1739], ["N", 0.0, 0.0, 0.1739], ["N", 0.1667, 0.3333, 0.1739], ["N", 0.3333, 0.6667, 0.1739], ["N", 0.3333, 0.1667, 0.1739], ["N", 0.5, 0.5, 0.1739], ["N", 0.6667, 0.8333, 0.1739], ["N", 0.5, 0.0, 0.1739], ["N", 0.6667, 0.3333, 0.1739], ["N", 0.8333, 0.6667, 0.1739], ["N", 0.8333, 0.1667, 0.1739], ["Ga", 0.0, 0.5, 0.2143], ["Ga", 0.1667, 0.8333, 0.2143], ["Ga", 0.0, 0.0, 0.2143], ["Ga", 0.1667, 0.3333, 0.2143], ["Ga", 0.3333, 0.6667, 0.2143], ["Ga", 0.3333, 0.1667, 0.2143], ["Ga", 0.5, 0.5, 0.2143], ["Ga", 0.6667, 0.8333, 0.2143], ["Ga", 0.5, 0.0, 0.2143], ["Ga", 0.6667, 0.3333, 0.2143], ["Ga", 0.8333, 0.6667, 0.2143], ["Ga", 0.8333, 0.1667, 0.2143], ["N", 0.1667, 0.6667, 0.2275], ["N", 0.3333, 1.0, 0.2275], ["N", 0.1667, 0.1667, 0.2275], ["N", 0.3333, 0.5, 0.2275], ["N", 0.5, 0.8333, 0.2275], ["N", 0.5, 0.3333, 0.2275], ["N", 0.6667, 0.6667, 0.2275], ["N", 0.8333, 1.0, 0.2275], ["N", 0.6667, 0.1667, 0.2275], ["N", 0.8333, 0.5, 0.2275], ["N", 0.0, 0.8333, 0.2275], ["N", 1.0, 0.3333, 0.2275], ["H", 0.3333, 1.0, 0.2486], ["H", 0.1667, 0.1667, 0.2486], ["H", 0.3333, 0.5, 0.2486], ["H", 0.5, 0.8333, 0.2486], ["H", 0.6667, 0.6667, 0.2486], ["H", 0.6667, 0.1667, 0.2486], ["H", 0.8333, 0.5, 0.2486], ["H", 0.0, 0.8333, 0.2486], ["H", 1.0, 0.3333, 0.2486], ["O", 0.4936, 0.5187, 0.6172], ["O", 0.9785, 0.7436, 0.7124], ["O", 0.6693, 0.86, 0.6165], ["Ti", 0.7342, 0.0407, 0.6962], ["O", 0.1948, 0.704, 0.9174], ["O", 0.9142, 0.6452, 0.8993], ["Ti", 0.3423, 0.4957, 0.6381], ["Ti", 0.6756, 0.9658, 0.9369], ["O", 0.3364, 0.3698, 0.7539], ["Ti", 0.0013, 0.8172, 0.6341], ["Ti", 0.4796, 0.1342, 0.703], ["O", 0.1685, 0.3827, 0.9625], ["Ti", 0.9733, 0.0024, 0.8985], ["Ti", 0.1552, 0.8992, 0.7258], ["O", 0.5002, 0.9599, 0.9638], ["O", 0.2252, 0.8978, 0.7579], ["O", 0.3373, 0.0616, 0.8217], ["Ti", 0.3665, 0.8445, 0.9384], ["Ti", 0.3378, 0.7209, 0.6865], ["Ti", 0.0645, 0.3418, 0.8879], ["O", 0.5229, 0.2613, 0.7305], ["O", 0.4392, 0.6983, 0.7149], ["O", 0.8698, 0.5194, 0.7544], ["Ba", 0.0762, 0.8673, 0.8198], ["O", 0.1531, 0.8178, 0.6161], ["Ti", 0.8951, 0.4195, 0.7871], ["O", 0.2047, 0.8649, 0.9629], ["O", 0.8137, 0.2709, 0.7596], ["O", 0.8612, 0.1545, 0.6164], ["O", 0.9108, 0.7942, 0.7758], ["O", 0.5233, 0.2057, 0.6682], ["Ti", 0.1002, 0.7738, 0.8979], ["O", 0.7426, 0.9069, 0.7168], ["Ba", 0.8444, 0.9957, 0.7663], ["O", 0.7413, 0.7182, 0.6883], ["O", 0.4012, 0.6525, 0.8187], ["O", 0.7003, 0.9093, 0.8266], ["O", 0.6643, 0.9892, 0.6589], ["O", 0.0348, 0.99, 0.7235], ["O", 0.2163, 0.759, 0.7086], ["O", 0.8386, 0.4621, 0.6977], ["O", 0.0542, 0.0023, 0.9623], ["O", 0.4401, 0.3573, 0.8304], ["O", 0.6772, 0.8495, 0.963], ["O", 0.8604, 0.4103, 0.8627], ["Ti", 0.6247, 0.4661, 0.8203], ["Ti", 0.5081, 0.4161, 0.7458], ["Ba", 0.5385, 0.1338, 0.7777], ["O", 0.3399, 0.3884, 0.664], ["O", 0.5026, 0.8416, 0.918], ["O", 0.3402, 0.1681, 0.9619], ["Ti", 0.7784, 0.489, 0.883], ["O", 0.8646, 0.2103, 0.7087], ["Ba", 0.2145, 0.3674, 0.8111], ["O", 0.9972, 0.0856, 0.8135], ["O", 0.9882, 0.486, 0.9618], ["O", 0.8617, 0.1622, 0.8619], ["O", 0.1597, 0.785, 0.8645], ["O", 0.6232, 0.2858, 0.8258], ["O", 0.3785, 0.8615, 0.6618], ["O", 0.6618, 0.1244, 0.9202], ["Ti", 0.1562, 0.6539, 0.6348], ["Ti", 0.2071, 0.0131, 0.9451], ["O", 0.0195, 0.8974, 0.6671], ["O", 0.9546, 0.3695, 0.9159], ["Ti", 0.4458, 0.1949, 0.8442], ["O", 0.3622, 0.9983, 0.9195], ["O", 0.9305, 0.9327, 0.8632], ["O", 0.656, 0.6369, 0.8044], ["O", 0.2923, 0.0435, 0.7056], ["Ba", 0.1913, 0.2807, 0.7044], ["O", 0.504, 0.9978, 0.6152], ["Ti", 0.878, 0.3734, 0.7262], ["O", 0.0331, 0.5196, 0.6149], ["Ti", 0.144, 0.5026, 0.9414], ["O", 0.1363, 0.425, 0.8565], ["O", 0.0941, 0.9379, 0.9107], ["O", 0.641, 0.3042, 0.6166], ["Ti", 0.9075, 0.8903, 0.6954], ["O", 0.5739, 0.0416, 0.7108], ["O", 0.3996, 0.193, 0.8811], ["Ba", 0.3326, 0.6784, 0.8706], ["O", 0.5063, 0.4876, 0.7078], ["O", 0.2145, 0.4723, 0.9083], ["O", 0.0814, 0.1844, 0.8945], ["O", 0.5649, 0.8343, 0.7754], ["O", 0.8305, 0.2581, 0.8121], ["Ti", 0.5984, 0.6717, 0.714], ["O", 0.075, 0.4901, 0.7876], ["Ti", 0.4976, 0.149, 0.6315], ["Ti", 0.508, 0.8427, 0.639], ["O", 0.8345, 0.539, 0.8055], ["O", 0.5917, 0.4069, 0.7787], ["O", 0.1959, 0.3789, 0.6167], ["O", 0.8098, 0.1546, 0.961], ["O", 0.3357, 0.6913, 0.6162], ["O", 0.8137, 0.9687, 0.9154], ["Ti", 0.5736, 0.7516, 0.8061], ["O", 0.6886, 0.5266, 0.8566], ["O", 0.1993, 0.5727, 0.6661], ["O", 0.0271, 0.6732, 0.6588], ["O", 0.0593, 0.493, 0.7208], ["O", 0.8431, 0.6766, 0.6189], ["Ti", 0.5194, 0.1526, 0.8993], ["O", 0.8963, 0.0345, 0.6736], ["O", 0.3005, 0.6665, 0.9612], ["O", 0.9646, 0.9632, 0.6179], ["O", 0.6668, 0.3449, 0.9069], ["O", 0.698, 0.3381, 0.9624], ["O", 0.5737, 0.1238, 0.8649], ["Ba", 0.6441, 0.4885, 0.6585], ["Ti", 0.872, 0.0287, 0.8405], ["Ti", 0.0179, 0.6206, 0.6959], ["O", 0.4729, 0.6932, 0.6604], ["Ti", 0.7908, 0.288, 0.9384], ["O", 0.6515, 0.6265, 0.7473], ["Ti", 0.8275, 0.0089, 0.6359], ["Ti", 0.7928, 0.6161, 0.7728], ["O", 0.3509, 0.1476, 0.6166], ["Ti", 0.7616, 0.2445, 0.8462], ["Ba", 0.2845, 0.6854, 0.7589]]}, "structure_after_r2scan": {"lattice_angstrom": [[9.567, 5.524, 0.0], [-9.567, 5.524, 0.0], [0.0, 0.0, 48.475]], "sites_fractional": [["Ga", 0.9994, 0.4988, 0.5776], ["Ga", 0.1674, 0.8333, 0.5772], ["Ga", 0.9962, 0.9985, 0.5794], ["Ga", 0.1683, 0.3388, 0.5803], ["Ga", 0.3316, 0.6669, 0.5782], ["Ga", 0.3325, 0.1664, 0.5792], ["Ga", 0.4985, 0.5014, 0.5795], ["Ga", 0.6667, 0.8339, 0.5786], ["Ga", 0.5001, 0.9981, 0.5771], ["Ga", 0.6633, 0.331, 0.5788], ["Ga", 0.8318, 0.6665, 0.58], ["Ga", 0.8351, 0.1666, 0.5788], ["N", 0.1659, 0.6667, 0.5646], ["N", 0.3332, 0.9999, 0.565], ["N", 0.1647, 0.1672, 0.5673], ["N", 0.3345, 0.5029, 0.565], ["N", 0.4999, 0.8319, 0.5651], ["N", 0.4981, 0.3344, 0.5657], ["N", 0.6675, 0.6675, 0.5662], ["N", 0.8328, 0.9996, 0.5651], ["N", 0.6685, 0.1667, 0.5655], ["N", 0.8308, 0.4991, 0.5665], ["N", 0.9992, 0.8332, 0.5658], ["N", 0.9999, 0.3328, 0.5656], ["Ga", 0.167, 0.6668, 0.5248], ["Ga", 0.3332, 0.0002, 0.525], ["Ga", 0.1663, 0.167, 0.5262], ["Ga", 0.3336, 0.5003, 0.5254], ["Ga", 0.5, 0.8328, 0.5251], ["Ga", 0.4996, 0.3337, 0.5256], ["Ga", 0.6667, 0.6666, 0.5258], ["Ga", 0.8333, 1.0, 0.5252], ["Ga", 0.6675, 0.167, 0.5253], ["Ga", 0.8328, 0.5001, 0.5257], ["Ga", 0.9994, 0.8333, 0.5255], ["Ga", 0.0004, 0.333, 0.5254], ["N", 0.0, 0.5, 0.512], ["N", 0.1667, 0.8333, 0.512], ["N", 0.0, 0.0, 0.512], ["N", 0.1667, 0.3333, 0.512], ["N", 0.3333, 0.6667, 0.512], ["N", 0.3333, 0.1667, 0.512], ["N", 0.5, 0.5, 0.512], ["N", 0.6667, 0.8333, 0.512], ["N", 0.5, 0.0, 0.512], ["N", 0.6667, 0.3333, 0.512], ["N", 0.8333, 0.6667, 0.512], ["N", 0.8333, 0.1667, 0.512], ["Ga", 0.0, 0.5, 0.4716], ["Ga", 0.1667, 0.8333, 0.4716], ["Ga", 0.0, 0.0, 0.4716], ["Ga", 0.1667, 0.3333, 0.4716], ["Ga", 0.3333, 0.6667, 0.4716], ["Ga", 0.3333, 0.1667, 0.4716], ["Ga", 0.5, 0.5, 0.4716], ["Ga", 0.6667, 0.8333, 0.4716], ["Ga", 0.5, 0.0, 0.4716], ["Ga", 0.6667, 0.3333, 0.4716], ["Ga", 0.8333, 0.6667, 0.4716], ["Ga", 0.8333, 0.1667, 0.4716], ["N", 0.1667, 0.6667, 0.4584], ["N", 0.3333, 1.0, 0.4584], ["N", 0.1667, 0.1667, 0.4584], ["N", 0.3333, 0.5, 0.4584], ["N", 0.5, 0.8333, 0.4584], ["N", 0.5, 0.3333, 0.4584], ["N", 0.6667, 0.6667, 0.4584], ["N", 0.8333, 1.0, 0.4584], ["N", 0.6667, 0.1667, 0.4584], ["N", 0.8333, 0.5, 0.4584], ["N", 0.0, 0.8333, 0.4584], ["N", 1.0, 0.3333, 0.4584], ["Ga", 0.1667, 0.6667, 0.4181], ["Ga", 0.3333, 1.0, 0.4181], ["Ga", 0.1667, 0.1667, 0.4181], ["Ga", 0.3333, 0.5, 0.4181], ["Ga", 0.5, 0.8333, 0.4181], ["Ga", 0.5, 0.3333, 0.4181], ["Ga", 0.6667, 0.6667, 0.4181], ["Ga", 0.8333, 1.0, 0.4181], ["Ga", 0.6667, 0.1667, 0.4181], ["Ga", 0.8333, 0.5, 0.4181], ["Ga", 0.0, 0.8333, 0.4181], ["Ga", 1.0, 0.3333, 0.4181], ["N", 0.0, 0.5, 0.4049], ["N", 0.1667, 0.8333, 0.4049], ["N", 0.0, 0.0, 0.4049], ["N", 0.1667, 0.3333, 0.4049], ["N", 0.3333, 0.6667, 0.4049], ["N", 0.3333, 0.1667, 0.4049], ["N", 0.5, 0.5, 0.4049], ["N", 0.6667, 0.8333, 0.4049], ["N", 0.5, 0.0, 0.4049], ["N", 0.6667, 0.3333, 0.4049], ["N", 0.8333, 0.6667, 0.4049], ["N", 0.8333, 0.1667, 0.4049], ["Ga", 0.0, 0.5, 0.3645], ["Ga", 0.1667, 0.8333, 0.3645], ["Ga", 0.0, 0.0, 0.3645], ["Ga", 0.1667, 0.3333, 0.3645], ["Ga", 0.3333, 0.6667, 0.3645], ["Ga", 0.3333, 0.1667, 0.3645], ["Ga", 0.5, 0.5, 0.3645], ["Ga", 0.6667, 0.8333, 0.3645], ["Ga", 0.5, 0.0, 0.3645], ["Ga", 0.6667, 0.3333, 0.3645], ["Ga", 0.8333, 0.6667, 0.3645], ["Ga", 0.8333, 0.1667, 0.3645], ["N", 0.1667, 0.6667, 0.3513], ["N", 0.3333, 1.0, 0.3513], ["N", 0.1667, 0.1667, 0.3513], ["N", 0.3333, 0.5, 0.3513], ["N", 0.5, 0.8333, 0.3513], ["N", 0.5, 0.3333, 0.3513], ["N", 0.6667, 0.6667, 0.3513], ["N", 0.8333, 1.0, 0.3513], ["N", 0.6667, 0.1667, 0.3513], ["N", 0.8333, 0.5, 0.3513], ["N", 0.0, 0.8333, 0.3513], ["N", 1.0, 0.3333, 0.3513], ["H", 0.3333, 1.0, 0.3302], ["H", 0.1667, 0.1667, 0.3302], ["H", 0.3333, 0.5, 0.3302], ["H", 0.5, 0.8333, 0.3302], ["H", 0.6667, 0.6667, 0.3302], ["H", 0.6667, 0.1667, 0.3302], ["H", 0.8333, 0.5, 0.3302], ["H", 0.0, 0.8333, 0.3302], ["H", 1.0, 0.3333, 0.3302], ["Ga", 0.9996, 0.4983, 0.9989], ["Ga", 0.1708, 0.834, 0.0004], ["Ga", 0.0043, 0.0034, 0.9979], ["Ga", 0.1629, 0.3344, 0.9986], ["Ga", 0.3319, 0.6684, 0.9986], ["Ga", 0.333, 0.1667, 0.9991], ["Ga", 0.4984, 0.4985, 0.006], ["Ga", 0.6664, 0.8376, 0.9996], ["Ga", 0.4994, 0.997, 0.0], ["Ga", 0.6689, 0.33, 0.9988], ["Ga", 0.8361, 0.6665, 0.0062], ["Ga", 0.8311, 0.1646, 0.9985], ["N", 0.1651, 0.6656, 0.0134], ["N", 0.3354, 0.0024, 0.0137], ["N", 0.1685, 0.1713, 0.0127], ["N", 0.3333, 0.5017, 0.0128], ["N", 0.4981, 0.8289, 0.0139], ["N", 0.5026, 0.3332, 0.0126], ["N", 0.6676, 0.6674, 0.0128], ["N", 0.8376, 0.0008, 0.0125], ["N", 0.6652, 0.1639, 0.0134], ["N", 0.8329, 0.4988, 0.0135], ["N", 0.0021, 0.8347, 0.013], ["N", 0.996, 0.3307, 0.0132], ["Ga", 0.1663, 0.6664, 0.0532], ["Ga", 0.3344, 0.0005, 0.0534], ["Ga", 0.1668, 0.1678, 0.0527], ["Ga", 0.3308, 0.5003, 0.0537], ["Ga", 0.499, 0.8327, 0.0534], ["Ga", 0.5002, 0.3309, 0.0537], ["Ga", 0.6668, 0.6685, 0.0546], ["Ga", 0.8349, 0.0015, 0.0527], ["Ga", 0.6667, 0.1655, 0.0531], ["Ga", 0.8338, 0.4979, 0.0539], ["Ga", 0.0026, 0.836, 0.0538], ["Ga", 0.9989, 0.3323, 0.0529], ["N", 0.0, 0.5, 0.0668], ["N", 0.1667, 0.8333, 0.0668], ["N", 0.0, 0.0, 0.0668], ["N", 0.1667, 0.3333, 0.0668], ["N", 0.3333, 0.6667, 0.0668], ["N", 0.3333, 0.1667, 0.0668], ["N", 0.5, 0.5, 0.0668], ["N", 0.6667, 0.8333, 0.0668], ["N", 0.5, 0.0, 0.0668], ["N", 0.6667, 0.3333, 0.0668], ["N", 0.8333, 0.6667, 0.0668], ["N", 0.8333, 0.1667, 0.0668], ["Ga", 0.0, 0.5, 0.1072], ["Ga", 0.1667, 0.8333, 0.1072], ["Ga", 0.0, 0.0, 0.1072], ["Ga", 0.1667, 0.3333, 0.1072], ["Ga", 0.3333, 0.6667, 0.1072], ["Ga", 0.3333, 0.1667, 0.1072], ["Ga", 0.5, 0.5, 0.1072], ["Ga", 0.6667, 0.8333, 0.1072], ["Ga", 0.5, 0.0, 0.1072], ["Ga", 0.6667, 0.3333, 0.1072], ["Ga", 0.8333, 0.6667, 0.1072], ["Ga", 0.8333, 0.1667, 0.1072], ["N", 0.1667, 0.6667, 0.1204], ["N", 0.3333, 1.0, 0.1204], ["N", 0.1667, 0.1667, 0.1204], ["N", 0.3333, 0.5, 0.1204], ["N", 0.5, 0.8333, 0.1204], ["N", 0.5, 0.3333, 0.1204], ["N", 0.6667, 0.6667, 0.1204], ["N", 0.8333, 1.0, 0.1204], ["N", 0.6667, 0.1667, 0.1204], ["N", 0.8333, 0.5, 0.1204], ["N", 0.0, 0.8333, 0.1204], ["N", 1.0, 0.3333, 0.1204], ["Ga", 0.1667, 0.6667, 0.1607], ["Ga", 0.3333, 1.0, 0.1607], ["Ga", 0.1667, 0.1667, 0.1607], ["Ga", 0.3333, 0.5, 0.1607], ["Ga", 0.5, 0.8333, 0.1607], ["Ga", 0.5, 0.3333, 0.1607], ["Ga", 0.6667, 0.6667, 0.1607], ["Ga", 0.8333, 1.0, 0.1607], ["Ga", 0.6667, 0.1667, 0.1607], ["Ga", 0.8333, 0.5, 0.1607], ["Ga", 0.0, 0.8333, 0.1607], ["Ga", 1.0, 0.3333, 0.1607], ["N", 0.0, 0.5, 0.1739], ["N", 0.1667, 0.8333, 0.1739], ["N", 0.0, 0.0, 0.1739], ["N", 0.1667, 0.3333, 0.1739], ["N", 0.3333, 0.6667, 0.1739], ["N", 0.3333, 0.1667, 0.1739], ["N", 0.5, 0.5, 0.1739], ["N", 0.6667, 0.8333, 0.1739], ["N", 0.5, 0.0, 0.1739], ["N", 0.6667, 0.3333, 0.1739], ["N", 0.8333, 0.6667, 0.1739], ["N", 0.8333, 0.1667, 0.1739], ["Ga", 0.0, 0.5, 0.2143], ["Ga", 0.1667, 0.8333, 0.2143], ["Ga", 0.0, 0.0, 0.2143], ["Ga", 0.1667, 0.3333, 0.2143], ["Ga", 0.3333, 0.6667, 0.2143], ["Ga", 0.3333, 0.1667, 0.2143], ["Ga", 0.5, 0.5, 0.2143], ["Ga", 0.6667, 0.8333, 0.2143], ["Ga", 0.5, 0.0, 0.2143], ["Ga", 0.6667, 0.3333, 0.2143], ["Ga", 0.8333, 0.6667, 0.2143], ["Ga", 0.8333, 0.1667, 0.2143], ["N", 0.1667, 0.6667, 0.2275], ["N", 0.3333, 1.0, 0.2275], ["N", 0.1667, 0.1667, 0.2275], ["N", 0.3333, 0.5, 0.2275], ["N", 0.5, 0.8333, 0.2275], ["N", 0.5, 0.3333, 0.2275], ["N", 0.6667, 0.6667, 0.2275], ["N", 0.8333, 1.0, 0.2275], ["N", 0.6667, 0.1667, 0.2275], ["N", 0.8333, 0.5, 0.2275], ["N", 0.0, 0.8333, 0.2275], ["N", 1.0, 0.3333, 0.2275], ["H", 0.3333, 1.0, 0.2486], ["H", 0.1667, 0.1667, 0.2486], ["H", 0.3333, 0.5, 0.2486], ["H", 0.5, 0.8333, 0.2486], ["H", 0.6667, 0.6667, 0.2486], ["H", 0.6667, 0.1667, 0.2486], ["H", 0.8333, 0.5, 0.2486], ["H", 0.0, 0.8333, 0.2486], ["H", 1.0, 0.3333, 0.2486], ["O", 0.495, 0.5135, 0.6171], ["O", 0.981, 0.7421, 0.7113], ["O", 0.6662, 0.8585, 0.6167], ["Ti", 0.7365, 0.0422, 0.6965], ["O", 0.1884, 0.698, 0.9176], ["O", 0.8983, 0.6353, 0.8998], ["Ti", 0.3459, 0.4958, 0.6375], ["Ti", 0.6661, 0.9585, 0.9369], ["O", 0.3231, 0.3633, 0.7517], ["Ti", 0.9982, 0.8168, 0.6343], ["Ti", 0.4772, 0.1313, 0.7026], ["O", 0.164, 0.3769, 0.9625], ["Ti", 0.9632, 0.9918, 0.8992], ["Ti", 0.1521, 0.8959, 0.7263], ["O", 0.496, 0.9572, 0.9636], ["O", 0.2182, 0.8939, 0.7589], ["O", 0.3285, 0.0452, 0.8217], ["Ti", 0.3586, 0.8403, 0.9384], ["Ti", 0.3353, 0.7222, 0.6875], ["Ti", 0.0585, 0.3331, 0.889], ["O", 0.5199, 0.2587, 0.7298], ["O", 0.4375, 0.6961, 0.7148], ["O", 0.8575, 0.5112, 0.7543], ["Ba", 0.0643, 0.8563, 0.8196], ["O", 0.1504, 0.8166, 0.616], ["Ti", 0.8848, 0.4118, 0.7872], ["O", 0.1983, 0.8608, 0.963], ["O", 0.8094, 0.2659, 0.7595], ["O", 0.8575, 0.153, 0.6166], ["O", 0.8967, 0.7844, 0.7764], ["O", 0.5211, 0.2065, 0.6679], ["Ti", 0.0852, 0.7604, 0.8984], ["O", 0.7435, 0.9082, 0.717], ["Ba", 0.8406, 0.9913, 0.7671], ["O", 0.7393, 0.7174, 0.6884], ["O", 0.3878, 0.6469, 0.8182], ["O", 0.6924, 0.9013, 0.8268], ["O", 0.6627, 0.9864, 0.6592], ["O", 0.0318, 0.9873, 0.7238], ["O", 0.2177, 0.7592, 0.71], ["O", 0.8434, 0.4627, 0.6968], ["O", 0.0471, 0.9986, 0.9619], ["O", 0.4225, 0.34, 0.8294], ["O", 0.6699, 0.8417, 0.9628], ["O", 0.8471, 0.4052, 0.8621], ["Ti", 0.6083, 0.4532, 0.8198], ["Ti", 0.4957, 0.4094, 0.7447], ["Ba", 0.5268, 0.1286, 0.7773], ["O", 0.332, 0.3883, 0.6641], ["O", 0.4942, 0.836, 0.9179], ["O", 0.3339, 0.1638, 0.9616], ["Ti", 0.763, 0.4808, 0.8826], ["O", 0.8679, 0.2132, 0.7085], ["Ba", 0.2001, 0.3592, 0.8113], ["O", 0.9879, 0.0783, 0.8144], ["O", 0.9878, 0.4875, 0.9618], ["O", 0.8516, 0.1561, 0.8618], ["O", 0.143, 0.7698, 0.865], ["O", 0.6089, 0.2745, 0.8253], ["O", 0.3829, 0.8677, 0.6634], ["O", 0.6558, 0.119, 0.92], ["Ti", 0.1471, 0.6506, 0.6349], ["Ti", 0.2002, 0.0086, 0.945], ["O", 0.0172, 0.8996, 0.6669], ["O", 0.947, 0.3627, 0.9159], ["Ti", 0.4329, 0.1825, 0.8438], ["O", 0.3541, 0.9923, 0.9197], ["O", 0.9212, 0.9242, 0.8639], ["O", 0.6396, 0.6248, 0.8044], ["O", 0.2906, 0.0358, 0.7055], ["Ba", 0.163, 0.2751, 0.7024], ["O", 0.4996, 0.9955, 0.6154], ["Ti", 0.8765, 0.3744, 0.7267], ["O", 0.0228, 0.5159, 0.6152], ["Ti", 0.1415, 0.4999, 0.942], ["O", 0.1273, 0.4143, 0.8573], ["O", 0.0844, 0.9267, 0.911], ["O", 0.6375, 0.3013, 0.6164], ["Ti", 0.9053, 0.8877, 0.6958], ["O", 0.575, 0.0423, 0.7104], ["O", 0.3865, 0.1827, 0.881], ["Ba", 0.3245, 0.6697, 0.8711], ["O", 0.5066, 0.485, 0.7068], ["O", 0.2085, 0.4656, 0.9088], ["O", 0.0723, 0.1739, 0.8956], ["O", 0.5581, 0.8263, 0.7755], ["O", 0.8202, 0.2523, 0.8121], ["Ti", 0.5951, 0.6673, 0.7139], ["O", 0.0657, 0.4851, 0.788], ["Ti", 0.4937, 0.1481, 0.6316], ["Ti", 0.5057, 0.845, 0.64], ["O", 0.8179, 0.5271, 0.8054], ["O", 0.5755, 0.397, 0.7783], ["O", 0.1947, 0.3835, 0.6163], ["O", 0.8051, 0.1488, 0.9608], ["O", 0.328, 0.6892, 0.6166], ["O", 0.8015, 0.959, 0.915], ["Ti", 0.5629, 0.7439, 0.8064], ["O", 0.67, 0.5156, 0.8565], ["O", 0.1828, 0.5788, 0.6685], ["O", 0.0191, 0.6747, 0.6581], ["O", 0.0588, 0.4908, 0.7221], ["O", 0.8401, 0.6772, 0.6185], ["Ti", 0.5092, 0.1476, 0.8991], ["O", 0.8954, 0.0351, 0.6738], ["O", 0.2977, 0.6629, 0.9613], ["O", 0.9617, 0.9632, 0.6176], ["O", 0.6531, 0.3372, 0.9065], ["O", 0.693, 0.3329, 0.9622], ["O", 0.5634, 0.1162, 0.865], ["Ba", 0.6547, 0.4886, 0.6588], ["Ti", 0.8625, 0.0208, 0.8413], ["Ti", 0.0225, 0.6178, 0.6951], ["O", 0.4613, 0.6866, 0.6596], ["Ti", 0.7835, 0.279, 0.9382], ["O", 0.64, 0.6191, 0.7476], ["Ti", 0.8258, 0.0076, 0.6361], ["Ti", 0.7786, 0.6063, 0.7732], ["O", 0.3474, 0.1466, 0.6165], ["Ti", 0.7512, 0.2373, 0.8463], ["Ba", 0.2788, 0.6811, 0.7598]]}, "definitions": "The barrier for holes is the channel's valence edge less the insulator's, and that for electrons is the insulator's conduction edge less the channel's. By our own rule, the glass's valence edge passes over one filled level for every 20 anions, which in oxides usually puts it 0.2 to 0.7 eV under the highest, and with nitrogen can put it further. Its conduction edge passes over up to as many empty levels that are spread over fewer than ten atoms.", "run_times": ["r²SCAN and HSE06 on the channel's crystal (4 atoms): 11 s on 16 vCPUs (Intel Xeon).", "melt, quench and vibrations of the glass with PET-MAD, 6 runs (98 atoms): 1,739 to 1,841 s each on 4 vCPUs (AMD EPYC).", "r²SCAN relaxation of the glass in the DFT code, 6 runs (98 atoms): 158 to 396 s each on 16 vCPUs (AMD EPYC).", "levels of the glass in the DFT code, once with HSE06 and twice with dielectric-dependent PBE0, 6 runs (98 atoms): 265 to 451 s each on 16 vCPUs (AMD EPYC, Intel Xeon).", "melt and quench of the insulator on the channel with PET-MAD, 10 runs (289 atoms): 745 to 2,217 s each on 16 vCPUs (AMD EPYC, Intel Xeon).", "r²SCAN relaxation of the stack in the DFT code, 10 runs (379 atoms): 471 to 1,445 s each on 16 vCPUs (AMD EPYC)."]}